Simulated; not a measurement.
{"film": "amorphous Ga–Zn oxide (Ga:Zn = 1:1)", "defect": "an oxygen vacancy", "method": "Plane-wave PAW DFT in VASP 6.6.1, with the potentials In_d, Ga_d_GW, Zn, O and H, at 450 eV, in a periodic amorphous cell of about 72 metal atoms, made self-consistent at the one k-point (¼, ¼, ¼). Each run begins with a rough one in PBEsol, which in a charged cell gives a BRMIX warning, as it starts from neutral atoms. Every run is a single point at a structure that r²SCAN relaxed in our DFT code, in a cell that a learned potential had quenched. A defect's structure is a minimum from a search about one site. It needn't be the lowest there, nor its charge the stable one. The cell has one defect for about 100 O, and a uniform background cancels any charge. Its O are matched to the perfect film's by the least movement, which also names any vacant site, and a distance from the defect is from the nearest of that site and its H. r²SCAN and LAK are meta-GGAs, and HSE06 is a screened hybrid. A shift is a core electron's binding energy, as XPS sees it, less its element's mean in the perfect cell. An initial-state shift has no hole, and is that of the depth of r²SCAN's 1s level, for the metals too. A shift with the hole comes from the cost in total energy of taking an electron from one atom's O 1s, In 3d, Ga 2p or Zn 2p shell and out of the cell, while the valence electrons relax, without spin, and the atoms and the other core electrons are held. That cost less the 1s level's depth is set against its mean over eight O, or two atoms of that metal, drawn at random from the perfect cell, and the difference is added to the initial-state shift. A defect's cell is aligned with the perfect one on the levels of the half of the atoms that lie furthest from the defect. The atoms described are any hydroxyl's O, the nearest metal to any H on metal and, where electrons are trapped, the nearby metal or pair of metals whose spheres gain most s electrons in r²SCAN. Beside an H, those must also match the metals that hold the electrons in our DFT code. If that leaves no O or no metal, the most changed one is added, which is that within 4 Å whose 1s level the defect moves most, up or down. In, Ga and Zn count as bonded to O within 2.65, 2.35 and 2.5 Å, and to H within 2.45, 2.2 and 2.25, and H to O within 1.3.", "film's_making": "The film is modelled by 8 cubic, periodic and stoichiometric cells of 162 atoms, with no surface and no hydrogen of their own. A learned potential cooled each from a melt, at 10 K/ps from 1,900 to 700 K, at no pressure. r²SCAN relaxed the cells to zero pressure, though a cube keeps a shear stress of about 1 GPa, and aged them: it put a vacancy (neutral, and +2) or a proton at each O, or a hydride beside each metal atom, relaxed, undid that and relaxed again, and kept any form that was over 0.04 eV lower with no O–O or metal–metal bond. A wider search can still find lower ones. A sputtered or ALD film isn't made so, and its structure may differ.", "known_errors": "An initial-state shift can have the wrong sign beside a defect: in our first 450 or so defects, r²SCAN's hole added 0.4 to 1.0 eV at a hydroxyl, and took 0.3 to 1.0 eV from a metal with trapped electrons, 0.2 ± 0.1 from a hydride's metal and 0.1 ± 0.2 from an O beside a vacancy. Beside a charged defect that was alone, with no free carriers, the shifts would be roughly 0.2 eV higher for each positive charge and lower for each negative one, which can be 100% of them, and that isn't added. The few drawn atoms leave the zero of the shifts with a hole unsure by about 0.04 eV, or 8% of a shift of 0.5 eV. In five defects' cells, a cutoff of 600 eV or four k-points moved r²SCAN's shifts by at most 0.01 eV, or 2% of their mean size. Between gases, such shifts were within about 5% of those of PySCF with all electrons, though each metal had only two or three gases. No larger cell was tried, and no second code has repeated a film.", "lab_check": "Against hydroxyls' measured O 1s shifts in eight crystalline hydroxides and oxyhydroxides, r²SCAN's were 14% (0.16 eV) off on average, mostly too small, which passes our bar of 25%. LAK's and HSE06's were 12% off. In amorphous InGaZnO₄, ZnGa₂O₄ and ZnAl₂O₄, seven separations of O 1s from a metal's line, less the same in that metal's own oxide, were 92% (0.23 eV) off in r²SCAN, which misses that bar, though the sources themselves scatter by 0.1 to 0.3 eV. The shifts of metal–metal bonds in GaSe and InSe had the right sign and were 33% too small, but are too few for a test. No shift at a vacancy or a hydride was checked.", "series": "XPS shifts: oxygen vacancies in amorphous Ga–Zn oxide (Ga:Zn = 1:1)", "cell": {"name": "cell 8, site 152", "atoms_with_no_defect": "Ga36 Zn36 O90", "side_Å": 12.65, "film's_density_g/cm³": 5.17}, "charge": "+2", "metals_about_the_vacant_site_in_the_perfect_film": "Ga2Zn2", "atoms_within_4_Å_of_the_defect_or_described_below,_by_their_numbers_in_this_cell,_xyz_in_Å": "the vacant site: 0.00 0.00 0.00; Ga 8: -1.53 -1.52 0.16; O 121: -1.43 -0.40 1.61; O 118: 1.49 1.74 -0.07; Zn 45: -0.36 2.36 -0.02; Zn 64: 1.52 -1.87 -0.54; Ga 13: 1.91 0.84 1.49; O 154: 2.09 -1.02 1.15; O 143: -0.20 -2.57 -0.49; O 116: -2.60 -0.91 -1.27; O 82: 0.70 1.21 2.78; O 73: -1.16 2.20 -1.88; O 117: 2.23 -0.96 -2.09; Ga 19: -0.39 -0.26 3.17; O 120: -1.98 2.59 0.88; Ga 2: 2.62 1.99 -1.58; Zn 63: -3.17 0.21 2.20; Zn 59: -1.96 -0.93 -3.23; O 135: 1.62 1.84 -3.09; O 89: -2.62 -2.97 0.58", "atoms": [{"line": "O 1s of atom 143", "is": "the most changed O within 4 Å", "neighbours_(and_how_many_O_each_metal_has)": "Ga at 1.81 Å (4 O), Zn at 1.87 Å (4 O), Zn at 2.07 Å (5 O)", "from_the_defect_Å": 2.63, "in_the_perfect_film": "Zn at 1.86 Å (5 O), Ga at 1.88 Å (5 O), Zn at 1.94 Å (5 O)", "moved_from_there_Å": 0.14, "initial-state_shift_in_r²SCAN_eV": -0.3, "of_which_the_change_from_the_perfect_film_eV": 0.74, "shift_with_the_hole_eV": {"r²SCAN": -0.27, "LAK": -0.26, "HSE06": -0.3}}, {"line": "Zn 2p of atom 64", "is": "the most changed metal within 4 Å", "neighbours": "O at 1.87, 1.93, 1.97 and 2.10 Å; nearest metal Zn at 2.85 Å", "from_the_defect_Å": 2.47, "in_the_perfect_film": "O at 1.86, 1.91, 1.98, 2.25 and 2.26 Å; nearest metal Ga at 2.83 Å", "moved_from_there_Å": 0.24, "initial-state_shift_in_r²SCAN_eV": -0.01, "of_which_the_change_from_the_perfect_film_eV": 0.65, "shift_with_the_hole_eV": {"r²SCAN": -0.01, "LAK": -0.02, "HSE06": 0.0}}], "other_atoms_within_4_Å": {"columns": "the atom (and its neighbours), its distance from the defect in Å, its initial-state shift in r²SCAN, and the change in that from the perfect film, in eV", "rows": ["Ga 8 (4 O, was 5 O) 2.17 -0.07 0.51", "O 121 (Ga2Zn, was Ga2Zn2) 2.19 0.50 0.70", "O 118 (Ga2Zn, was Ga2Zn2) 2.29 0.92 0.48", "Zn 45 (4 O) 2.38 0.56 0.37", "Ga 13 (4 O, was 5 O) 2.56 0.40 0.33", "O 154 (Ga2Zn2) 2.60 0.54 0.49", "O 116 (GaZn3) 3.03 0.47 0.22", "O 82 (Ga2Zn) 3.11 0.40 0.38", "O 73 (Ga2Zn) 3.12 -0.21 -0.41", "O 117 (GaZn3) 3.20 0.04 0.13", "Ga 19 (4 O) 3.21 -0.01 0.34", "O 120 (GaZn2) 3.38 -0.28 0.00", "Ga 2 (4 O) 3.65 0.64 0.30", "Zn 63 (4 O) 3.87 0.03 0.13", "Zn 59 (4 O) 3.89 0.42 -0.03", "O 135 (Ga2Zn) 3.94 0.30 0.37", "O 89 (GaZn3) 4.00 -0.41 0.61"]}, "initial-state_shifts_in_r²SCAN_of_the_cell's_89_O": {"mean_change_from_the_perfect_film_of_the_11_within_4_Å_eV": 0.34, "greatest_eV": {"here": 1.15, "at_the_same_sites_in_the_perfect_film": 1.09}, "number_over_+0.8_eV": {"here": 5, "at_the_same_sites_in_the_perfect_film": 2}}, "rough_addition_to_the_shifts_beside_the_defect_if_it_were_alone,_with_no_background_or_free_carriers,_as_a_point_charge_in_the_film's_calculated_static_permittivity_eV": 0.49, "mean_seconds_for_one_hole_on_16_vCPUs,_with_the_last_two_starting_from_r²SCAN's_orbitals": {"the start in PBEsol": 192, "r²SCAN": 230, "LAK": 236, "HSE06": 2158}, "run_times": ["r²SCAN ground state, with core levels and field gradients, in VASP, 2 runs (161 to 162 atoms): 551 to 603 s each on 16 vCPUs (AMD EPYC).", "single points with a core hole in r²SCAN, then LAK, then HSE06, in VASP, 2 runs (161 atoms): 2,718 to 2,922 s each on 16 vCPUs (AMD EPYC).", "LAK ground state, with core levels and field gradients, in VASP (161 atoms): 718 s on 16 vCPUs (AMD EPYC).", "HSE06 ground state, with core levels and field gradients, in VASP (161 atoms): 4,370 s on 16 vCPUs (AMD EPYC)."]}